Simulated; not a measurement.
{"formula": "Ca2Pd4Si3", "space_group": "Cmce", "property": "relaxed structure and formation energy", "method": {"name": "r²SCAN", "program": "dft", "known_error": "On alloys and other crystals with few anions or none in our tests, it missed measured formation enthalpies by 0.05 eV per atom and volumes by 1.5% on average. Its competing phases and elements may have used any of our builds. Put on one zero, their energies agreed within 0.13 meV per atom in nine of ten, but about one magnetic run in fifty ended in another state."}, "notes": ["A learned potential took the relaxation's first steps, and DFT finished it. No distortion of lower symmetry was looked for, except any that an order of spins or orbitals brings, so the crystal may be unstable against one.", "The hull is built from a list of measured and predicted phases of these elements, in the same method. Most of those were relaxed by a learned potential and then loosely by DFT, which in a few left the potential's cell as it was.", "In our tests the cohesive energies of 22 transition metals missed by 0.4 eV per atom on average, and a compound carries its elements' errors in proportion.", "The states at the Fermi level are averaged over about 0.1 eV.", "A label such as Pd1 counts that element's sites, in the structure's order.", "The formation energy is relative to fcc Ca, fcc Pd (ferromagnetic in r²SCAN, unlike the real metal; the moments lower that metal by about 10 meV per Pd atom) and diamond Si.", "Our list of phases has no other structure of this formula, so none was compared."], "values": {"formation_energy_eV_per_atom": -0.755, "energy_above_hull_meV_per_atom": 74, "cohesive_energy_eV_per_atom": 4.6, "band_gap_eV": 0.0, "states_at_fermi_level_per_eV_per_atom": 0.43, "unenhanced_sommerfeld_coefficient_mJ_per_K2_per_mol_of_atoms": 1.02, "density_g_per_cm3": 6.42, "volume_Å3_per_atom": 16.97, "magnetic_order": "none", "dimensions_of_bonding": 3, "is_polar": false, "nearest_neighbours_Å": {"Pd–Si": 2.46, "Ca–Pd": 2.95}, "neighbours": {"Ca": "8 Pd at 2.95 to 3.25 Å, 7 Si at 3.02 to 3.51 Å and 3 Ca (1 at 3.40 and 2 at 3.58 Å)", "Pd1": "3 Si (1 at 2.46 and 2 at 2.53 Å), 4 Pd (2 at 2.75 and 2 at 2.97 Å) and 4 Ca (2 at 2.95 and 2 at 3.15 Å)", "Pd2": "5 Si (2 at 2.50, 2 at 2.51 and 1 at 2.81 Å), 2 Pd at 2.97 Å and 4 Ca (2 at 3.08, 1 at 3.15 and 1 at 3.25 Å)", "Si1": "6 Pd (4 at 2.53 and 2 at 2.81 Å) and 6 Ca (4 at 3.23 and 2 at 3.37 Å) [icosahedron]", "Si2": "5 Pd (1 at 2.46, 2 at 2.50 and 2 at 2.51 Å), 2 Si at 2.75 Å and 2 Ca at 3.02 Å [2 more Ca at 3.51 Å]"}, "lowest_mixture_of_other_formulas": [{"formula": "CaPd2Si2", "space_group": "I4/mmm", "share_of_atoms": 0.556, "formation_energy_eV_per_atom": -0.815, "structure_is_from": "the Materials Project"}, {"formula": "CaPd2Si", "space_group": "Pnma", "share_of_atoms": 0.444, "formation_energy_eV_per_atom": -0.846, "structure_is_from": "OQMD"}], "energy_above_that_mixture_meV_per_atom": 74}, "structure": {"cell": {"a": 5.499, "b": 15, "c": 7.407}, "sites": [["Ca", "8f", 0, 0.1031, 0.4046], ["Pd", "8e", 0.25, 0.4299, 0.25], ["Pd", "8f", 0, 0.1871, 0.0151], ["Si", "4a", 0, 0, 0], ["Si", "8e", 0.25, 0.2657, 0.25]], "relaxed_in": "r²SCAN", "before_relaxation": {"source": "a calculated one from the Alexandria database", "space_group": "Cmce", "cell": {"a": 5.562, "b": 15.052, "c": 7.443}, "sites": [["Ca", "8f", 0, 0.1036, 0.4043], ["Pd", "8e", 0.25, 0.4312, 0.25], ["Pd", "8f", 0, 0.186, 0.0164], ["Si", "4a", 0, 0, 0], ["Si", "8e", 0.25, 0.2662, 0.25]]}}, "notes_on_the_results": {"notes": ["No lower state came from starting with parallel spins."]}, "run_times": {"relaxation_and_ground_state": ["The learned potential PET-MAD, first guess at the structure, which DFT may not use (18 atoms): 19 s on 4 vCPUs (AMD EPYC).", "r²SCAN single point, 2 runs (18 atoms): 20 s (120 k-points, light settings) and 39 s (36 k-points, spin-polarised) on 4 vCPUs (Intel Xeon).", "r²SCAN single point, 3 runs (18 atoms): from 10 s (320 k-points) to 20 s (120 k-points, spin-polarised, light settings) on 16 vCPUs, summing to 48 s.", "r²SCAN relaxation (18 atoms, 144 k-points, 5 steps): 15 s on 16 vCPUs (AMD EPYC).", "r²SCAN single point with band energies (18 atoms, 160 k-points, bands at 152 k-points): 22 s on 16 vCPUs (AMD EPYC).", "Together these used 28 vCPU-minutes."]}}